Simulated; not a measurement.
{"step": "Hf(NH2)Cp2Cl2* → Hf(NH2)Cp2Cl* + Cl*", "abbreviations": {"Cp": "cyclopentadienyl, C5H5"}, "face": "HfN(100)", "about": "Part of a network of reactions for the thermal atomic layer deposition of HfN on itself. The slab was cut from the crystal at rev-vdW-DF2's lattice (a = 4.529 Å), and is 6.9 Å thick, with its lowest 50% of atoms held and Hf and N outermost. In rev-vdW-DF2 it had the lowest surface energy of 6 endings with the film's own formula, of 6 low-index faces that aren't polar, each in its smallest cell. In rev-vdW-DF2's tests of this slab with Cl, CO and an adatom, a finer k-mesh than the energies' moved an energy of adsorption by up to 0.02 eV (1.1%), a wider cell (where the site was the same) by 0.01 eV (0.6%), and more held layers by 0.07 eV (3.0%), where the percentages are of those energies' mean size. Its low work function can bring the program's warning of density in the vacuum, but 7.5 Å more vacuum moved the energies of NH₃, NH₂ and Br by at most 0.001 eV (0.1% of their binding). Vibrations are taken on a rigid slab, so by the reduced mass the stretch of a bond to one of its N, other than H's, can be a quarter or more too low.", "method": "Plane-wave PAW DFT in our DFT code. rev-vdW-DF2 made the structures and vibrations, from starts that learned potentials proposed, and r²SCAN+rVV10, optB88-vdW and RPBE are single points on those structures. optB88-vdW is close kin to rev-vdW-DF2, so their agreement shows little, and RPBE has no dispersion, so it binds large fragments too weakly. A star marks what is adsorbed. Each fragment is alone in its cell on a clean face, where a film that grows is crowded and rough. Energies are electronic, with no zero-point energy unless they say so. The slab is Hf60N60, with its lowest 60 atoms held, in a cell of 1.54 nm² by 27.5 Å, with a dipole correction. Its k-mesh is 2×2 shifted for structures and 3×3 shifted for energies, which are extrapolated from a Gaussian smearing of 0.2 eV. Each energy had a search for lower electronic states. rev-vdW-DF2's also tested for a magnet, and the other methods have spin only where it found one. Wavenumbers are with the slab held still, so by the reduced mass the stretch of a bond to one of its atoms is too low, by up to about half where that atom is much the lighter. Reactants and products are each at their lowest found, and apart, from runs that aren't among those timed here. Atoms count as bonded within 1.22 times the sum of their covalent radii plus 0.1 Å, and hollows of different stacking aren't told apart.", "search": "The learned potential PET-MAD began 18 scans and 40 guesses with the bonds half made, and refined the lowest, which it also tried at 24 other places. Another learned potential climbed from 32 copies of the lowest tops. DFT tried 2 of the lowest paths, and a lower one may exist. Moves between sites and conformers are taken to be faster than the step. One calculator jumped between all these structures, which is the likely cause of any warning on its trajectory's energy.", "known_errors": ["Against 15 barriers of small molecules on Ru, Rh, Ir and NiAl, derived from measurements (three are those of functionals that match molecular beams, one of them RPBE), the mean absolute error was 0.41 eV (46% of the mean size) in rev-vdW-DF2, 0.50 (55%) in r²SCAN+rVV10, 0.35 (39%) in optB88-vdW and 0.16 (18%) in RPBE. On average rev-vdW-DF2 put the 7 from the gas 0.56 eV (77%) too low, the 5 splittings on the surface 0.29 eV (31%) too low and the 3 recombinations 0.28 eV (22%) too high. In rev-vdW-DF2, 29 differences between them of over 0.2 eV (0.87 on average) were 58% off, and 86% had the right sign. So rev-vdW-DF2 missed our pass mark (0.2 eV and 25%, with differences under 50% off and 85% right in sign). RPBE met it. Trends between faces are barely tested. No measured case had a halogen, a precursor or a large ligand, or was on Mo or a silicide.", "In all 26 whole reactions that were checked against tabulated enthalpies (of metal halides, carbonyls and RuO₄), all four methods put the way from the gaseous precursor to the film too far uphill, by a mean 1.6 to 1.9 eV a molecule (47% to 57% of the mean size). Their spread doesn't show this error, and how it's shared among the steps is unknown.", "A random 162 steps were searched again on PET-MAD alone, about three times as hard and from another seed. In rev-vdW-DF2 its top was over 0.1 eV lower (about 14% of a typical barrier) in 24, and that much higher in 11. Only 10 of the lower ones were converged saddles that lead to the products, and those were at most 0.5 eV lower.", "As a test of the program alone, VASP made r²SCAN+rVV10 single points on the same structures for 1099 steps of smaller fragments without spin. Its barriers differed from our DFT code's by a mean 0.004 eV (0.6% of their mean size), and by at most 0.03."], "outcome": "The top is a saddle that was converged on DFT's forces, with a negative curvature along its mode. DFT relaxations from its two sides gave the structures before and after it. Those could stop at 0.05 eV/Å, so either may be a shelf and no true minimum.", "top_above_the_reactants_eV": {"r²SCAN+rVV10": 0.53, "RPBE": 0.57}, "reaction_energy_eV": {"r²SCAN+rVV10": -0.72, "optB88-vdW": -0.76, "RPBE": -0.65, "signs": "agree"}, "rates": {"about": "By transition-state theory, at kT/h over the highest in free energy of the top and the two sides, with no tunnelling, diffusion or count of equivalent paths. Where two fragments meet, a constant is per site, and is to be multiplied by both coverages. The adsorbate's atoms vibrate harmonically on a rigid slab, with imaginary modes and those under 50 cm⁻¹ raised to that, which understates the entropy of what is loosely bound.", "°C": [200, 300, 400], "forward": {"rev-vdW-DF2_zero_point_change_to_the_top_eV": -0.02, "rev-vdW-DF2_prefactor_over_the_top_at_300_°C_per_s": "3.2e+12", "log10_rate_constant_per_s": {"rev-vdW-DF2": [7.5, 8.4, 9.0], "r²SCAN+rVV10": [7.0, 8.0, 8.7], "optB88-vdW": [7.5, 8.4, 9.0], "RPBE": [6.6, 7.7, 8.4], "range": [0.9, 0.7, 0.6], "range_without_RPBE": [0.5, 0.4, 0.3]}}, "backward": {"rev-vdW-DF2_zero_point_change_to_the_top_eV": -0.05, "rev-vdW-DF2_prefactor_over_the_top_at_300_°C_per_s": "2.8e+12", "log10_rate_constant_per_s": {"rev-vdW-DF2": [-0.8, 1.6, 3.2], "r²SCAN+rVV10": [-0.4, 1.9, 3.5], "optB88-vdW": [-0.4, 1.9, 3.5], "RPBE": [0.0, 2.2, 3.7], "range": [0.8, 0.6, 0.5], "range_without_RPBE": [0.4, 0.3, 0.3]}}}, "in_rev-vdW-DF2": {"apart": {"Hf(NH2)Cp2Cl2*": "Hf to 2 Hf; C to 2 Hf; C to 1 Hf (×2); Cl to 1 Hf (×2); N to 1 Hf", "Hf(NH2)Cp2Cl*": "Hf to 4 Hf and 1 N; C to 1 Hf (×2); Cl to 1 Hf; N to 1 Hf", "Cl*": "Cl to 1 Hf"}, "along_the_path": {"before": {"eV_against_the_top_on_the_structures_mesh": -0.48, "parting_Hf1–Cl23_Å": 2.63, "bonded": "Hf to 2 Hf; C to 2 Hf; C to 1 Hf (×2); Cl to 1 Hf (×2); N to 1 Hf"}, "top": {"eV_against_the_top_on_the_structures_mesh": 0.0, "parting_Hf1–Cl23_Å": 3.67, "bonded": "Hf to 4 Hf and 1 N; C to 2 Hf; C to 1 Hf (×2); Cl to 1 Hf (×2); N to 1 Hf"}, "after": {"eV_against_the_top_on_the_structures_mesh": -1.4, "parting_Hf1–Cl23_Å": 5.46, "bonded": "Hf to 4 Hf and 1 N; C to 1 Hf (×3); Cl to 1 Hf (×2); N to 1 Hf"}}, "at_the_top": {"bonds_to_the_slab_Å": {"Hf1–N(s)": [2.31], "Hf1–Hf(s)": [3.17, 3.4, 3.58, 3.77], "C12–Hf(s)": [2.47, 2.73], "C18–Hf(s)": [2.5], "C20–Hf(s)": [2.31], "Cl22–Hf(s)": [2.55], "Cl23–Hf(s)": [2.59], "N24–Hf(s)": [2.23]}, "own_bonds_Å": {"Hf1–C2": 2.54, "Hf1–C4": 2.64, "C2–C4": 1.42, "Hf1–C6": 2.71, "C4–C6": 1.41, "Hf1–C8": 2.64, "C6–C8": 1.41, "Hf1–C10": 2.55, "C2–C10": 1.42, "C8–C10": 1.42, "C12–C14": 1.47, "C14–C16": 1.4, "C16–C18": 1.46, "Hf1–C20": 2.4, "C12–C20": 1.55, "C18–C20": 1.55, "Hf1–H21": 2.18, "Hf1–Cl22": 2.67, "Hf1–N24": 2.21}, "bader_charge_e": -2.02, "bader_charges_e": {"Hf1": 2.08, "C2": -0.17, "C4": -0.13, "C6": -0.13, "C8": -0.14, "C10": -0.16, "C12": -0.32, "C14": -0.17, "C16": -0.14, "C18": -0.3, "C20": -0.55, "Cl22": -0.74, "Cl23": -0.76, "N24": -1.3}, "work_function_eV": {"clean": 2.87, "with_it": 3.23}, "d_band_centre_of_the_bonded_atoms_when_clean_eV": 1.44, "largest_move_of_a_slab_atom_Å": 0.31, "wavenumbers_cm-1": "52i 53 62 69 74 88 91 114 124 129 144 173 176 183 196 217 220 231 236 245 277 326 417 463 466 498 534 590 592 601 651 652 690 746 759 783 791 796 809 811 831 834 847 876 900 902 965 993 1006 1015 1025 1049 1056 1059 1097 1132 1188 1248 1253 1313 1361 1366 1397 1428 1434 1474 2630 2959 2967 3064 3082 3114 3132 3145 3156 3165 3319 3412", "structure_Å": "Hf1 0.00 0.00 2.58; C2 1.50 -0.30 4.61; H3 2.56 -0.29 4.39; C4 0.70 0.82 4.99; H5 1.05 1.84 5.11; C6 -0.62 0.37 5.19; H7 -1.46 0.99 5.50; C8 -0.66 -1.01 4.93; H9 -1.55 -1.65 4.99; C10 0.65 -1.43 4.58; H11 0.96 -2.44 4.34; C12 -2.17 2.80 2.11; H13 -1.37 3.42 2.55; C14 -3.56 3.13 2.41; H15 -3.91 4.13 2.70; C16 -4.32 1.97 2.48; H17 -5.37 1.92 2.79; C18 -3.50 0.80 2.23; H19 -3.74 -0.13 2.77; C20 -2.02 1.27 2.31; H21 -1.67 1.13 3.38; Cl22 1.49 2.22 2.48; Cl23 2.80 -2.37 2.37; N24 -1.07 -1.89 2.18; H25 -0.77 -2.67 2.77; H26 -2.08 -1.80 2.32; Hf(s) -1.55 1.12 0.05; Hf(s) 1.64 1.82 -0.03; Hf(s) -0.71 -2.08 -0.01; Hf(s) 2.44 -1.33 0.03; N(s) 0.44 -0.12 0.31; Hf(s) -2.27 4.10 0.01; Hf(s) -4.56 0.29 0.02"}}, "notes": ["Whatever has over nine atoms other than H is in a wider cell than the rest. Each energy is taken against its own cell's clean slab."], "doubts": ["Some of these results are doubtful; see the notes after them."], "notes_on_the_results": {"doubts": ["Hf(NH2)Cp2Cl2* has a ring that lies on the slab, and holds its Hf by only one carbon, so it's well on the way to splitting."]}, "run_times": ["a search for a fragment's poses with the learned potential PET-MAD (146 atoms): 1,836 s on 16 vCPUs (AMD EPYC).", "a search for a step's saddles with the learned potential PET-MAD (146 atoms): 3,771 s on 16 vCPUs (Intel Xeon).", "rev-vdW-DF2 search for a saddle and its ends in our DFT code, with the learned potential PET-MAD choosing the steps (146 atoms): 11,820 s on 16 vCPUs (AMD EPYC).", "rev-vdW-DF2 relaxation of a slab in our DFT code (120 atoms): 125 s on 16 vCPUs (AMD EPYC).", "a run of our DFT code that needed more memory, 6 runs (120 to 146 atoms): 345 to 1,890 s each on 16 vCPUs (AMD EPYC, Intel Xeon).", "rev-vdW-DF2 single point on a slab in our DFT code, with a search for lower electronic states, 2 runs (120 to 146 atoms): 971 to 1,102 s each on 32 vCPUs (Intel Xeon).", "r²SCAN+rVV10 single point on a slab in our DFT code, with a search for lower electronic states, 2 runs (120 to 146 atoms): 570 to 994 s each on 16 vCPUs (AMD EPYC, Intel Xeon).", "optB88-vdW single point on a slab in our DFT code, with a search for lower electronic states, 2 runs (120 to 146 atoms): 207 to 323 s each on 16 vCPUs (AMD EPYC, Intel Xeon).", "RPBE single point on a slab in our DFT code, with a search for lower electronic states, 2 runs (120 to 146 atoms): 226 to 284 s each on 16 vCPUs (Intel Xeon).", "rev-vdW-DF2 single point on a slab in our DFT code, with a search for lower electronic states (120 atoms): 122 s on 16 vCPUs (AMD EPYC).", "searches for saddles and their ends with a learned potential, and not DFT (146 atoms): 32 s on one shared H100.", "rev-vdW-DF2 force constants of an adsorbate by finite differences in our DFT code, 5 runs (146 atoms): 1,595 to 1,999 s each on 32 vCPUs (AMD EPYC, Intel Xeon)."]}